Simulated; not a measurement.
{"fragment": "SiH", "formula": "SiH", "face": "Rh(211)", "about": "Part of a network of reactions for the thermal atomic layer deposition of Rh on itself. The slab was cut from the crystal at rev-vdW-DF2's lattice (a = 3.811 Å), and is 8.4 Å thick, with its lowest 50% of atoms held. It has (111) terraces three atoms wide, between (100) steps. In rev-vdW-DF2's tests of this slab with Cl, CO and an adatom, a finer k-mesh than the energies' moved an energy of adsorption by up to 0.02 eV (1.3%), a wider cell (where the site was the same) by 0.006 eV (0.4%), and more held layers by 0.03 eV (1.7%), where the percentages are of those energies' mean size. The clean slab has no moment in rev-vdW-DF2, but r²SCAN+rVV10 has a magnetic state that is 2 meV an atom lower, which isn't used.", "method": "Plane-wave PAW DFT. rev-vdW-DF2 made the structures and vibrations, from starts that learned potentials proposed, and r²SCAN+rVV10, optB88-vdW and RPBE are single points on those structures. optB88-vdW is close kin to rev-vdW-DF2, so their agreement shows little, and RPBE has no dispersion, so it binds large fragments too weakly. A star marks what is adsorbed. Each fragment is alone in its cell on a clean face, where a film that grows is crowded and rough. Energies are electronic, with no zero-point energy unless they say so. The slab is Rh72, with its lowest 36 atoms held, in a cell of 1.07 nm² by 22.5 Å, with a dipole correction. Its k-mesh is 2×2 shifted for structures and 3×3 for energies, which are extrapolated from a Gaussian smearing of 0.2 eV. Each energy had a search for lower electronic states. rev-vdW-DF2's also tested for a magnet, and the other methods have spin only where it found one. Free molecules and solids were relaxed in rev-vdW-DF2 too, in cells and meshes of their own, and each method has one cutoff for them and the slab. Atoms count as bonded within 1.22 times the sum of their covalent radii plus 0.1 Å, and hollows of different stacking aren't told apart. Wavenumbers are with the slab held still, so by the reduced mass the stretch of a bond to one of its atoms is too low, by up to about half where that atom is much the lighter.", "search": "The learned potential PET-MAD relaxed 32 starts, which were made by docking it at random sites. It then tried 16 changes to the lowest. Another learned potential relaxed 48 more starts. DFT relaxed 2 of the proposed structures.", "known_errors": ["Against 9 binding energies of H, O and small molecules on Ru, Rh and Ir, derived from measurements, the mean absolute error was 0.33 eV (29% of the mean size) in rev-vdW-DF2, 0.49 (43%) in r²SCAN+rVV10, 0.33 (29%) in optB88-vdW and 0.29 (25%) in RPBE. In rev-vdW-DF2, all of them were too strong. RPBE's error is mostly that of NH₃ and two alkanes, which it binds too weakly or not at all. In rev-vdW-DF2, 7 differences between them of over 0.2 eV (0.61 on average) were 25% off, and 100% had the right sign. So rev-vdW-DF2 missed our pass mark (0.2 eV and 25%, with differences under 50% off and 85% right in sign). Trends between faces are barely tested. No measured case had a halogen, a precursor or a large ligand, or was on Mo or a compound.", "A random 75 early fragments were searched again, about three times as hard and from another seed. In rev-vdW-DF2 that found a state over 0.1 eV lower (3% of a mean formation energy) in 6 of them, by at most 0.8 eV. The larger ones among them had had about 50 to 65 starts on PET-MAD, where later ones have 112."], "first_starts_that_became_something_else_on_PET-MAD": {"H* + Si*": 16}, "formation_energy_eV": {"reaction": "SiH4(g) → SiH* + 1.5 H2(g)", "rev-vdW-DF2": -2.67, "r²SCAN+rVV10": -2.93, "optB88-vdW": -2.48, "RPBE": -2.18, "range": "0.75 eV, 29% of their mean size (0.45 eV without RPBE)", "signs": "agree"}, "in_rev-vdW-DF2": {"bonded": "Si to 5 Rh", "bonds_to_the_slab_Å": {"Si1–Rh(s)": [2.38, 2.38, 2.44, 2.44, 2.77]}, "own_bonds_Å": {"Si1–H2": 1.51}, "bader_charge_e": 0.65, "bader_charges_e": {"Si1": 1.26, "H2": -0.61}, "work_function_eV": {"clean": 5.15, "with_it": 5.14}, "d_band_centre_of_the_bonded_atoms_when_clean_eV": -1.76, "largest_move_of_a_slab_atom_Å": 0.06, "wavenumbers_cm-1": "222 234 314 454 494 2058", "poses_and_their_eV_above_it_on_the_structures_mesh": [["Si to 5 Rh", 0.0], ["Si to 5 Rh; H to 1 Rh", 0.01]], "structure_Å": "Si1 0.00 0.00 0.54; H2 0.41 0.51 1.90; Rh(s) 1.27 -0.63 -1.37; Rh(s) -0.87 1.12 -1.37; Rh(s) 1.58 1.93 -0.67; Rh(s) -2.29 -0.66 0.03; Rh(s) -0.19 -2.37 0.03"}, "run_times": ["a search for a fragment's poses with the learned potential PET-MAD (74 atoms): 137 s on 16 vCPUs (Intel Xeon).", "relaxations with a learned potential, and not DFT (74 atoms): 3 s on one shared H100.", "rev-vdW-DF2 relaxation of a slab, 3 runs (72 to 74 atoms): 34 to 77 s each on 16 vCPUs (AMD EPYC, Intel Xeon).", "rev-vdW-DF2 single point on a slab, with a search for lower electronic states, 3 runs (72 to 74 atoms): 15 to 674 s each on 16 vCPUs (AMD EPYC, Intel Xeon).", "r²SCAN+rVV10 single point on a slab, with a search for lower electronic states, 2 runs (72 to 74 atoms): 137 to 139 s each on 16 vCPUs (AMD EPYC).", "optB88-vdW single point on a slab, with a search for lower electronic states, 2 runs (72 to 74 atoms): 33 to 48 s each on 16 vCPUs (AMD EPYC).", "RPBE single point on a slab, with a search for lower electronic states, 2 runs (72 to 74 atoms): 38 s each on 16 vCPUs (AMD EPYC).", "rev-vdW-DF2 force constants of an adsorbate by finite differences in the DFT code (74 atoms): 581 s on 16 vCPUs (Intel Xeon)."]}